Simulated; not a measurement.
{"formula": "K3NaFeCl6", "space_group": "C2/c", "property": "phonon spectrum", "method": {"name": "harmonic phonons by finite displacements in r²SCAN+U+rVV10", "program": "Our DFT code for the forces and phonopy 4.13 for the interpolation, with our own scripts for the force constants and sums", "known_error": "In our tests of r²SCAN, 11 of 136 crystals with a measured structure had an imaginary mode, and in 7 crystals whose lowest mode was at 20i to 73i cm⁻¹, VASP's lay within 9 cm⁻¹ of it."}, "notes": ["The force constants are from frozen waves at 6 distinct wavevectors, on a superlattice that is at least 16 Å across.", "The LO–TO splitting is from Born charges and ε∞ found by perturbation theory in our DFT code with PBEsol+U, on the crystal as relaxed in PBEsol+U, with a U of 3.5 eV on Fe, so the longitudinal modes and the highest frequency are less sure than the rest.", "The optical frequencies at Γ are without the shift of the longitudinal modes.", "The zone's boundary is listed only where a wave doubles the cell.", "The dispersion's lines are in the reciprocal axes of the conventional cell, and run from Γ up to the wave that doubles the primitive cell. A point with * is interpolated, which is least sure for the lowest branches, and can make a real mode imaginary. At ζ = 0 the longitudinal modes have their shift for that direction.", "A negative frequency is an imaginary one.", "Wavevectors q are in the reciprocal axes of the conventional cell.", "The remaining notes are on the crystal's structure and ground state.", "The crystal's structure is within 0.1 Å of space group R-3c.", "In our tests on five chlorides and bromides, the gap in r²SCAN with a U was up to 1.5 eV too narrow.", "r²SCAN+U+rVV10 can choose the wrong magnetic order, or give one to a crystal that really has none.", "With a U, an order of the d orbitals can distort a crystal far more than it really does."], "caution": "Some of these results are doubtful; see the notes after them.", "structure": {"cell": {"a": 11.337, "b": 11.904, "c": 8.281, "beta": 93.09}, "sites": [["K", "4e", 0, 0.1283, 0.25], ["K", "8f", 0.1914, 0.4383, 0.3727], ["Na", "4e", 0, 0.7489, 0.25], ["Fe", "4c", 0.25, 0.25, 0], ["Cl", "8f", 0.0661, 0.3555, 0.0464], ["Cl", "8f", 0.1263, 0.083, 0.9188], ["Cl", "8f", 0.2314, 0.314, 0.7084]], "relaxed_in": "r²SCAN+U+rVV10 (U = 2.5 eV on Fe)", "starting_structure": "a measured one from the Crystallography Open Database"}, "values": {"has_imaginary_modes": true, "most_imaginary_frequency_cm-1": -48, "most_imaginary_at": "q = (1, 0, 0)", "highest_frequency_cm-1": 263, "optical_frequencies_at_gamma_cm-1": [44, 62, 79, 81, 81, 82, 86, 87, 89, 93, 94, 95, 99, 102, 106, 107, 109, 109, 110, 110, 111, 114, 115, 116, 118, 119, 125, 132, 134, 134, 134, 136, 140, 142, 143, 151, 154, 157, 158, 158, 164, 164, 166, 170, 171, 177, 178, 178, 180, 181, 191, 191, 195, 196, 202, 216, 218, 219, 224, 233, 233, 242, 245], "highest_longitudinal_frequency_at_gamma_cm-1": 263, "frequencies_at_zone_boundary_cm-1": {"q = (1, 0, 0)": [-48, 24, 50, 53, 61, 62, 63, 72, 77, 79, 86, 90, 90, 91, 100, 101, 101, 104, 104, 104, 106, 109, 109, 113, 116, 117, 119, 120, 121, 121, 129, 132, 132, 133, 140, 142, 146, 148, 148, 149, 151, 154, 155, 157, 161, 166, 167, 172, 178, 179, 180, 183, 185, 185, 190, 197, 198, 207, 209, 229, 232, 242, 243, 244, 247, 257], "q = (1, 0, 1/2)": [24, 24, 66, 66, 68, 68, 69, 69, 73, 73, 74, 74, 78, 78, 99, 99, 106, 106, 107, 107, 110, 110, 113, 113, 115, 115, 120, 120, 121, 121, 127, 127, 136, 136, 137, 137, 141, 141, 147, 147, 152, 152, 159, 159, 168, 168, 168, 168, 171, 171, 184, 184, 185, 185, 192, 192, 202, 202, 229, 229, 240, 240, 244, 244, 248, 248], "q = (1/2, 1/2, 0)": [31, 40, 48, 48, 62, 62, 71, 71, 79, 81, 82, 83, 87, 89, 98, 98, 100, 101, 103, 103, 106, 107, 114, 114, 119, 121, 121, 122, 123, 125, 128, 129, 132, 135, 141, 143, 146, 147, 148, 150, 152, 158, 164, 165, 168, 168, 169, 169, 172, 174, 180, 181, 183, 183, 195, 196, 199, 207, 211, 226, 233, 233, 243, 244, 247, 253], "q = (1/2, 1/2, 1/2)": [40, 50, 51, 53, 61, 62, 63, 70, 75, 79, 86, 90, 91, 91, 98, 99, 101, 103, 105, 106, 106, 107, 109, 115, 115, 116, 118, 119, 120, 121, 130, 131, 132, 136, 139, 140, 144, 146, 146, 151, 154, 155, 157, 157, 162, 166, 167, 172, 176, 177, 181, 184, 186, 188, 190, 198, 198, 212, 215, 228, 228, 240, 243, 243, 245, 255], "q = (0, 0, 1/2)": [45, 45, 47, 47, 68, 68, 75, 75, 79, 79, 82, 82, 87, 87, 97, 97, 101, 101, 104, 104, 106, 106, 112, 112, 119, 119, 121, 121, 125, 125, 129, 129, 133, 133, 139, 139, 146, 146, 151, 151, 161, 161, 164, 164, 168, 168, 169, 169, 170, 170, 181, 181, 184, 184, 196, 196, 210, 210, 219, 219, 235, 235, 240, 240, 244, 244]}, "dispersion_cm-1": {"(ζ, 0, 0)": {"ζ = 0": [0, 0, 0, 44, 62, 79, 81, 81, 82, 86, 87, 89, 93, 94, 95, 99, 102, 106, 107, 109, 109, 110, 111, 111, 114, 115, 117, 118, 119, 125, 133, 134, 134, 136, 136, 140, 143, 147, 151, 154, 157, 158, 159, 164, 164, 166, 169, 171, 177, 178, 179, 180, 181, 191, 195, 196, 202, 209, 216, 219, 224, 231, 233, 242, 245, 263], "ζ = 1/2*": [-15, 23, 45, 56, 63, 67, 68, 76, 77, 82, 83, 84, 87, 94, 96, 101, 101, 103, 106, 106, 108, 110, 110, 112, 114, 118, 120, 122, 123, 126, 128, 128, 132, 135, 139, 140, 142, 147, 150, 153, 155, 157, 160, 162, 166, 168, 170, 170, 173, 173, 178, 179, 184, 187, 191, 196, 200, 207, 210, 230, 232, 238, 239, 244, 245, 258], "ζ = 1": [-48, 24, 50, 53, 61, 62, 63, 72, 77, 79, 86, 90, 90, 91, 100, 101, 101, 104, 104, 104, 106, 109, 109, 113, 116, 117, 119, 120, 121, 121, 129, 132, 132, 133, 140, 142, 146, 148, 148, 149, 151, 154, 155, 157, 161, 166, 167, 172, 178, 179, 180, 183, 185, 185, 190, 197, 198, 207, 209, 229, 232, 242, 243, 244, 247, 257]}, "(0, ζ, 0)": {"ζ = 0": [0, 0, 0, 44, 62, 79, 81, 81, 82, 86, 87, 89, 93, 94, 95, 99, 102, 106, 107, 109, 109, 110, 110, 114, 114, 115, 116, 119, 119, 125, 132, 134, 134, 135, 139, 140, 142, 151, 154, 155, 157, 158, 159, 164, 164, 166, 169, 171, 177, 178, 178, 181, 190, 191, 192, 195, 196, 210, 216, 218, 219, 228, 233, 242, 245, 261], "ζ = 1/2*": [-30, 32, 46, 56, 58, 65, 68, 75, 79, 81, 82, 87, 90, 94, 97, 98, 100, 102, 103, 107, 108, 108, 111, 115, 117, 119, 120, 123, 123, 124, 128, 131, 131, 138, 139, 142, 145, 148, 149, 153, 156, 156, 158, 159, 163, 166, 167, 174, 175, 177, 182, 183, 185, 187, 190, 191, 200, 209, 211, 224, 227, 238, 238, 242, 245, 259], "ζ = 1": [-48, 24, 50, 53, 61, 62, 63, 72, 77, 79, 86, 90, 90, 91, 100, 101, 101, 104, 104, 104, 106, 109, 109, 113, 116, 117, 119, 120, 121, 121, 129, 132, 132, 133, 140, 142, 146, 148, 148, 149, 151, 154, 155, 157, 161, 166, 167, 172, 178, 179, 180, 183, 185, 185, 190, 197, 198, 207, 209, 229, 232, 242, 243, 244, 247, 257]}, "(0, 0, ζ)": {"ζ = 0": [0, 0, 0, 44, 62, 79, 81, 81, 82, 86, 87, 89, 93, 94, 95, 99, 102, 106, 107, 109, 109, 110, 111, 111, 114, 115, 116, 118, 120, 125, 132, 134, 134, 136, 138, 140, 143, 147, 151, 154, 157, 158, 158, 164, 164, 166, 169, 171, 177, 178, 180, 181, 187, 191, 195, 196, 202, 208, 216, 219, 224, 233, 233, 242, 245, 251], "ζ = 1/4*": [23, 24, 40, 53, 62, 73, 73, 77, 79, 81, 83, 87, 92, 94, 96, 98, 101, 103, 105, 107, 108, 109, 112, 115, 115, 116, 120, 121, 123, 125, 130, 131, 134, 136, 138, 142, 146, 146, 149, 153, 155, 158, 162, 162, 166, 166, 169, 171, 173, 177, 179, 183, 186, 189, 191, 197, 209, 213, 215, 218, 228, 234, 234, 243, 245, 248], "ζ = 1/2": [45, 45, 47, 47, 68, 68, 75, 75, 79, 79, 82, 82, 87, 87, 97, 97, 101, 101, 104, 104, 106, 106, 112, 112, 119, 119, 121, 121, 125, 125, 129, 129, 133, 133, 139, 139, 146, 146, 151, 151, 161, 161, 164, 164, 168, 168, 169, 169, 170, 170, 181, 181, 184, 184, 196, 196, 210, 210, 219, 219, 235, 235, 240, 240, 244, 244]}}, "density_of_states": {"bin_width_cm-1": 20, "percent_of_modes": [0, 2, 4, 9, 9, 16, 13, 12, 12, 9, 3, 5, 6, 0], "percent_imaginary": 0.5}, "mean_frequency_cm-1": null, "zero_point_energy_meV_per_atom": null, "vibrational_entropy_J_per_K_mol_atoms": null, "isochoric_heat_capacity_J_per_K_mol_atoms": null}, "ground_state": {"method": "r²SCAN+U+rVV10", "program": "our DFT code", "energy_above_hull_meV_per_atom": 0, "magnetic_order": "antiferromagnetic", "kind_of_order_is_decided_in_this_method": false}, "notes_on_the_results": {"notes": ["There are imaginary modes at 1 of the 6 wavevectors that were calculated. The lowest calculated mode is 48i cm⁻¹ at the zone-boundary point q = (1, 0, 0). It has 71% of its kinetic energy on Cl and 25% on K, and moves the atoms mostly along a. Cl moves furthest. So the crystal would distort at 0 K, unless zero-point motion prevents it. Heat can make such a structure stable, which harmonic phonons can't show.", "The sums over the modes don't count as values, since they need every mode to be real. With every imaginary mode, which is 0.5% of all, taken as a real one of the same size, the sums over the zone give a mean frequency of 139 cm⁻¹, a zero-point energy of 25.9 meV per atom, and at 298 K an entropy of 37.8 and a heat capacity of 23.9 J/(K·mol of atoms).", "The forces are those of its calculated antiferromagnetic order at 0 K.", "Its d or f orbitals are ordered, and how its modes split depends on which of their states the search found.", "The remaining notes are on the crystal's structure and ground state.", "The crystal's relaxation began in space group R-3c with 22 atoms in the primitive cell, and didn't keep that symmetry.", "The magnetic order is undecided, since the lowest states are too close to rank with confidence.", "The gap depends on the order: in r²SCAN+U+rVV10 and on the same k-points, another state, with a net moment of 4.0 μB per formula unit, has a gap that is 0.09 eV narrower."]}, "run_times": {"this_property": ["Our DFT code, r²SCAN+U+rVV10 single point, 161 runs (spin-polarised): from 49 s (22 atoms, 32 k-points) to 5.0 min (44 atoms, 16 k-points) on 16 vCPUs, summing to 6.9 h.", "Our DFT code, PBEsol+U single point, 4 runs (22 atoms, spin-polarised): from 16 s (12 k-points, light settings) to 1.9 min (16 k-points) on 4 vCPUs (Intel Xeon), summing to 3.1 min.", "Our DFT code, PBEsol+U search for the lowest filling of the orbitals, 2 runs (22 atoms, 9 k-points, spin-polarised, light settings): 39 to 41 s each on 4 vCPUs (Intel Xeon).", "Our DFT code, PBEsol+U relaxation, 2 runs (22 atoms, spin-polarised): 31 s (16 k-points, 6 steps) and 67 s (96 k-points, 2 steps) on 16 vCPUs (AMD EPYC).", "Our DFT code, PBEsol+U single point with band energies, 2 runs (22 atoms, 96 k-points, spin-polarised): 43 s (bands at 22 k-points) and 54 s (bands at 80 k-points) on 16 vCPUs (AMD EPYC).", "Our DFT code, PBEsol+U DFPT permittivity and Born charges with their ground state (22 atoms, 16 k-points, further k-points of its own for the field's response, spin-polarised): 3.6 min on 16 vCPUs (AMD EPYC).", "phonopy, phonon spectrum and thermal properties from given force constants (22 atoms): 12 s on 4 vCPUs (Intel Xeon).", "phonopy, phonon density of states from given force constants (22 atoms): 2 s on 4 vCPUs (Intel Xeon).", "phonopy, phonon dispersion from given force constants (22 atoms): 1 s on 4 vCPUs (Intel Xeon).", "Together these used 112 vCPU-hours."]}}